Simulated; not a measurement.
{"formula": "BaPd(IO3)4", "space_group": "P1", "property": "relaxed structure and ground state", "method": {"name": "HSEsol", "program": "dft", "in_general": "The crystal is relaxed with density functional theory in a plane-wave PAW code, using HSEsol, a hybrid of PBEsol with a quarter of exact exchange at short range, with spin. DFT starts from a learned potential's guess (PET-MAD or PET-OMat) where that lies near the starting structure, and from the starting structure too where the guess goes far. A few collinear magnetic orders are tried wherever a moment survives, and the relaxation keeps the starting symmetry unless such an order lowers it. All this is at 0 K, for perfectly ordered crystals, without zero-point energy, spin–orbit coupling, a Hubbard U or long-range dispersion forces. Here r²SCAN relaxes each crystal first and searches its magnetic orders. HSEsol then relaxes it again on a coarser k-mesh, and its energy is corrected to the usual mesh by the change that r²SCAN shows between the two. In HSE06, where we tested it, that leaves an error of about 2 meV per atom in an insulator, and up to 20 in a metal. Where both functionals give a crystal no moments and a gap of over 0.15 eV, and r²SCAN shows that the coarser mesh displaces its structure, that is corrected in the same way.", "caveats": ["HSEsol keeps HSE06's screening length, which HSE06's authors chose partly by its agreement with 13 solids' measured band gaps, and this crystal may have been among them."]}, "structure": {"cell": {"a": 5.77, "b": 7.262, "c": 7.94, "alpha": 105.19, "beta": 93.9, "gamma": 112.9}, "sites": [["Ba", "1a", 0.0015, 0.0007, -0.0033], ["Pd", "1a", 0.2174, 0.997, 0.4741], ["I", "1a", 0.3014, 0.6896, 0.6877], ["I", "1a", 0.3076, 0.6446, 0.171], ["I", "1a", 0.6148, 0.3448, 0.8465], ["I", "1a", 0.6803, 0.3102, 0.34], ["O", "1a", 0.0316, 0.3957, 0.095], ["O", "1a", 0.08, 0.7775, 0.5919], ["O", "1a", 0.1127, 0.7918, 0.2331], ["O", "1a", 0.1672, 0.6919, 0.8871], ["O", "1a", 0.2939, 0.2073, 0.7091], ["O", "1a", 0.3392, 0.2147, 0.3523], ["O", "1a", 0.4203, 0.6462, 0.3875], ["O", "1a", 0.4868, 0.3176, 0.0454], ["O", "1a", 0.5736, 0.9402, 0.7739], ["O", "1a", 0.6295, 0.6018, 0.8711], ["O", "1a", 0.6844, 0.0641, 0.226], ["O", "1a", 0.8053, 0.3393, 0.5641]], "relaxed_in": "HSEsol", "starting_structure": "a measured one from the Crystallography Open Database", "before_relaxation": {"space_group": "P1", "cell": {"a": 5.753, "b": 7.33, "c": 8.119, "alpha": 105.49, "beta": 94.39, "gamma": 112.42}, "sites": [["Ba", "1a", 0, 0, 0], ["Pd", "1a", 0.2128, 0.9973, 0.4757], ["I", "1a", 0.2985, 0.6913, 0.6889], ["I", "1a", 0.3077, 0.6441, 0.1756], ["I", "1a", 0.6072, 0.3428, 0.8489], ["I", "1a", 0.6821, 0.307, 0.3455], ["O", "1a", 0.0314, 0.3975, 0.0949], ["O", "1a", 0.0744, 0.7745, 0.5884], ["O", "1a", 0.1074, 0.7906, 0.2329], ["O", "1a", 0.1694, 0.6942, 0.8845], ["O", "1a", 0.2884, 0.212, 0.7066], ["O", "1a", 0.3424, 0.2166, 0.3568], ["O", "1a", 0.4244, 0.6466, 0.3865], ["O", "1a", 0.4844, 0.3097, 0.0453], ["O", "1a", 0.5784, 0.938, 0.7711], ["O", "1a", 0.6264, 0.6029, 0.8772], ["O", "1a", 0.6944, 0.0628, 0.227], ["O", "1a", 0.8134, 0.3406, 0.5641]]}}, "values": {"volume_Å3_per_atom": 16.13, "density_g_per_cm3": 5.4, "formation_energy_eV_per_atom": -0.688, "band_gap_eV": 3.96, "least_direct_gap_eV": 4.04, "magnetic_order": "none"}, "measured": ["Measured at an unlisted temperature: a = 5.753 Å, b = 7.330 Å, c = 8.119 Å, α = 105.49°, β = 94.39° and γ = 112.42° (Sun et al., Inorganic Chemistry, 2010; COD 4316840). The relaxed volume is 2.9% smaller. In the measured cell, the relaxed fractional coordinates put every atom within 0.07 Å of its measured place."], "notes_on_the_results": {"notes": ["Relaxed BaPd(IO₃)₄: space group P1, 18 atoms in the primitive cell, 16.13 Å³ per atom, 5.40 g/cm³", "Neighbours: Ba has 10 O at 2.70 to 3.35 Å [2 more O at 3.97 to 4.03 Å]. Pd has 4 O (2 at 1.97 and 2 at 1.99 Å) [PdO₄ square, angles 85 to 94°]. I1, I3 and I4 have 3 O at 1.79 to 1.84 Å [IO₃ trigonal pyramid]. I2 has 4 O (3 at 1.79 to 1.84 and 1 at 2.50 Å) [IO₃ trigonal pyramid]. O1, O8, O9, O10 and O11 have 1 I at 1.79 to 1.81 Å and 1 Ba at 2.70 to 2.77 Å. O2 and O5 have 1 I at 1.83 to 1.84 Å, 1 Pd at 1.97 to 1.99 Å (I–O–Pd 119 to 122°) and 1 Ba at 3.27 to 3.35 Å. O3 and O6 have 1 I at 1.83 to 1.84 Å, 1 Pd at 1.97 to 1.99 Å (I–O–Pd 115 to 117°) and 1 Ba at 2.89 to 2.96 Å. O4 has 2 I at 1.81 and 2.50 Å and 1 Ba at 2.73 Å. O7 and O12 have 1 I at 1.79 to 1.80 Å. The shortest Ba–Pd distance is 3.92 Å.", "Formation energy: −0.688 eV per atom, from bcc Ba (space group Im-3m), fcc Pd (space group Fm-3m, ferromagnetic in the lowest state that our search found in HSEsol, unlike the real metal), solid I₂ (space group Cmce) and O₂ molecules.", "Magnetism: no moments.", "r²SCAN had relaxed the crystal to 16.90 Å³ per atom.", "Band gap (HSEsol): 3.96 eV, indirect, from the zone-boundary point k = (0, 0, 0.5) to a point near k = (0.2, 0.32, −0.43). The least direct gap is 4.04 eV, at the zone-boundary point k = (0.5, 0, −0.5). On this structure r²SCAN's gap is 2.49 eV, from the zone-boundary point k = (0, 0, 0.5) to the zone-boundary point k = (0.5, 0, −0.5), and its least direct gap is 2.57 eV. Here k is in the reciprocal axes of the conventional cell."]}, "run_times": {"this_calculation": ["r²SCAN single point, 3 runs (18 atoms): from 10 s (36 k-points, spin-polarised) to 24 s (140 k-points) on 16 vCPUs (AMD EPYC), summing to 51 s.", "r²SCAN single point (18 atoms, 24 k-points): 17 s on 4 vCPUs (Intel Xeon).", "r²SCAN relaxation (18 atoms, 36 k-points, 8 steps): 14 s on 16 vCPUs (AMD EPYC).", "HSEsol relaxation (18 atoms, 24 k-points, 10 steps): 15 min on 16 vCPUs (AMD EPYC).", "r²SCAN single point with band energies, 3 runs (18 atoms, 48 k-points): from 11 s (bands at 75 k-points) to 24 s (bands at 155 k-points) on 16 vCPUs, summing to 55 s.", "HSEsol single point with band energies (18 atoms, 48 k-points, bands at 5 k-points): 6.4 min on 16 vCPUs (Intel Xeon).", "Together these used 6.3 vCPU-hours."]}}